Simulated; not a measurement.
{"step": "SiBr3I* → SiBr2I* + Br*", "face": "tetragonal WSi₂(112)", "about": "Part of a network of reactions for the thermal atomic layer deposition of WSi2 on itself. The slab was cut from the crystal at rev-vdW-DF2's lattice (a = 3.226, c = 7.858 Å), and is 8.4 Å thick, with its lowest 57% of atoms held and Si outermost. In rev-vdW-DF2 it had the lowest surface energy of 19 endings of 9 low-index faces that aren't polar, each in its smallest cell, at chemical potentials midway between those of the film's equilibria with its two neighbouring solids. In rev-vdW-DF2's tests of this slab with Cl, CO and an adatom, a finer k-mesh than the energies' moved an energy of adsorption by up to 0.005 eV (0.3%), a wider cell (where the site was the same) by 0.04 eV (2.4%), and more held layers by 0.09 eV (5.5%), where the percentages are of those energies' mean size. Its outer atoms shift off their symmetric places, in patterns that lie within 0.02 eV a cell of one another. The film is taken to be this form of the crystal, though it may grow in another, or be amorphous.", "method": "Plane-wave PAW DFT in our DFT code. rev-vdW-DF2 made the structures and vibrations, from starts that learned potentials proposed, and r²SCAN+rVV10, optB88-vdW and RPBE are single points on those structures. optB88-vdW is close kin to rev-vdW-DF2, so their agreement shows little, and RPBE has no dispersion, so it binds large fragments too weakly. A star marks what is adsorbed. Each fragment is alone in its cell on a clean face, where a film that grows is crowded and rough. Energies are electronic, with no zero-point energy unless they say so. The slab is W24Si60, with its lowest 48 atoms held, in a cell of 1.24 nm² by 27.5 Å, with a dipole correction. Its k-mesh is 2×2 shifted for structures and 3×3 for energies, which are extrapolated from a Gaussian smearing of 0.2 eV. Each energy had a search for lower electronic states. rev-vdW-DF2's also tested for a magnet, and the other methods have spin only where it found one. Wavenumbers are with the slab held still, so by the reduced mass the stretch of a bond to one of its atoms is too low, by up to about half where that atom is much the lighter. Reactants and products are each at their lowest found, and apart, from runs that aren't among those timed here. For a metal complex that any cycle doses, a whole silane, H2, O2, O3 and N2O, that is only among the forms in which it lands from the gas. Free molecules and solids were relaxed in rev-vdW-DF2 too, in cells and meshes of their own, and each method has one cutoff for them and the slab. Atoms count as bonded within 1.22 times the sum of their covalent radii plus 0.1 Å, and hollows of different stacking aren't told apart.", "search": "The learned potential PET-MAD began 18 scans and 40 guesses with the bonds half made, and refined the lowest, which it also tried at 24 other places. Another learned potential climbed from 32 copies of the lowest tops. A second search began from a low pose of SiBr3I* that DFT had relaxed, and DFT also tried pulling that apart. DFT tried 4 of the lowest paths, and a lower one may exist. Moves between sites and conformers are taken to be faster than the step. One calculator jumped between all these structures, which is the likely cause of any warning on its trajectory's energy.", "known_errors": ["Against 15 barriers of small molecules on Ru, Rh, Ir and NiAl, derived from measurements (three are those of functionals that match molecular beams, one of them RPBE), the mean absolute error was 0.41 eV (46% of the mean size) in rev-vdW-DF2, 0.50 (55%) in r²SCAN+rVV10, 0.35 (39%) in optB88-vdW and 0.16 (18%) in RPBE. On average rev-vdW-DF2 put the 7 from the gas 0.56 eV (77%) too low, the 5 splittings on the surface 0.29 eV (31%) too low and the 3 recombinations 0.28 eV (22%) too high. In rev-vdW-DF2, 29 differences between them of over 0.2 eV (0.87 on average) were 58% off, and 86% had the right sign. So rev-vdW-DF2 missed our pass mark (0.2 eV and 25%, with differences under 50% off and 85% right in sign). RPBE met it. Trends between faces are barely tested. No measured case had a halogen, a precursor or a large ligand, or was on Mo or a silicide.", "A random 162 steps were searched again on PET-MAD alone, about three times as hard and from another seed. In rev-vdW-DF2 its top was over 0.1 eV lower (about 14% of a typical barrier) in 24, and that much higher in 11. Only 10 of the lower ones were converged saddles that lead to the products, and those were at most 0.5 eV lower.", "As a test of the program alone, VASP made r²SCAN+rVV10 single points on the same structures for 1099 steps of smaller fragments without spin. Its barriers differed from our DFT code's by a mean 0.004 eV (0.6% of their mean size), and by at most 0.03."], "outcome": "The top is a saddle that was converged on DFT's forces, with a negative curvature along its mode. DFT relaxations from its two sides gave the structures before and after it. Those could stop at 0.05 eV/Å, so either may be a shelf and no true minimum. The saddle's mode hardly changes the reacting Br–Si distance, so it's mainly another motion, such as a turn, a slide or an approach to the slab.", "top_above_the_reactants_eV": {"r²SCAN+rVV10": 0.72, "RPBE": 0.44}, "top_above_the_free_molecule_eV": {"rev-vdW-DF2": -0.42, "r²SCAN+rVV10": -0.25, "optB88-vdW": -0.52, "RPBE": 0.58, "range": "1.10 eV, 249% of their mean size (0.27 eV without RPBE)", "signs": "differ, but only by RPBE's"}, "reaction_energy_eV": {"r²SCAN+rVV10": -1.5, "optB88-vdW": -1.22, "RPBE": -1.47, "signs": "agree"}, "rates": {"about": "By transition-state theory, at kT/h over the highest in free energy of the top and the two sides, with no tunnelling, diffusion or count of equivalent paths. Where two fragments meet, a constant is per site, and is to be multiplied by both coverages. The adsorbate's atoms vibrate harmonically on a rigid slab, with imaginary modes and those under 50 cm⁻¹ raised to that, which understates the entropy of what is loosely bound.", "°C": [200, 300, 400], "forward": {"rev-vdW-DF2_zero_point_change_to_the_top_eV": 0.0, "rev-vdW-DF2_prefactor_over_the_top_at_300_°C_per_s": "2.7e+12", "log10_rate_constant_per_s": {"rev-vdW-DF2": [5.1, 6.3, 7.3], "r²SCAN+rVV10": [4.8, 6.1, 7.1], "optB88-vdW": [5.1, 6.3, 7.3], "RPBE": [7.7, 8.5, 9.1], "range": [2.9, 2.4, 2.0], "range_without_RPBE": [0.3, 0.2, 0.2]}}, "backward": {"rev-vdW-DF2_zero_point_change_to_the_top_eV": -0.03, "rev-vdW-DF2_prefactor_over_the_top_at_300_°C_per_s": "7.4e+12", "log10_rate_constant_per_s": {"rev-vdW-DF2": [-7.0, -3.5, -1.1], "r²SCAN+rVV10": [-10.6, -6.4, -3.5], "optB88-vdW": [-7.2, -3.7], "RPBE": [-7.3, -3.7], "range_without_RPBE": [3.6, 2.9, 2.4]}}, "from_the_gas": {"about": "Of an ideal gas that is trapped at every collision, and then either leaves or takes this step, on 15 sites a nm².", "collisions_per_site_and_s_at_10_Pa": [4100.0, 3700.0, 3400.0], "log10_chance_per_collision": {"rev-vdW-DF2": [-0.3, -0.7, -1.0], "r²SCAN+rVV10": [-1.8, -2.1, -2.3], "optB88-vdW": [0.0, -0.2, -0.4], "RPBE": [-10.7, -9.4, -8.5], "range": [10.7, 9.2, 8.1], "range_without_RPBE": [1.8, 1.9, 1.9]}}}, "in_rev-vdW-DF2": {"apart": {"SiBr3I*": "Br to 1 Si; I to 1 Si", "Br*": "Br to 1 Si", "SiBr2I*": "Si to 1 Si"}, "along_the_path": {"before": {"eV_against_the_top_on_the_structures_mesh": -0.19, "parting_Br1–Si2_Å": 2.22, "bonded": "no bond to the slab"}, "top": {"eV_against_the_top_on_the_structures_mesh": 0.0, "parting_Br1–Si2_Å": 2.28, "bonded": "Br to 1 Si; I to 1 Si"}, "after": {"eV_against_the_top_on_the_structures_mesh": -1.34, "parting_Br1–Si2_Å": 3.92, "bonded": "Br to 1 Si (×2); Si to 1 Si; I to 1 Si"}}, "at_the_top": {"bonds_to_the_slab_Å": {"Br4–Si(s)": [2.67], "I5–Si(s)": [2.87]}, "own_bonds_Å": {"Br1–Si2": 2.28, "Si2–Br3": 2.27, "Si2–Br4": 2.45, "Si2–I5": 2.63}, "bader_charge_e": -0.36, "bader_charges_e": {"Br1": -0.6, "Si2": 1.56, "Br3": -0.58, "Br4": -0.46, "I5": -0.29}, "work_function_eV": {"clean": 4.63, "with_it": 4.81}, "largest_move_of_a_slab_atom_Å": 0.09, "wavenumbers_cm-1": "82i 15 19 21 30 37 48 64 75 80 92 112 276 349 404", "structure_Å": "Br1 0.00 0.00 2.70; Si2 1.77 -1.06 3.69; Br3 1.51 -1.18 5.94; Br4 3.76 -0.16 2.59; I5 1.53 -3.53 2.80; Si(s) 4.50 0.21 0.04; Si(s) 1.37 -3.04 -0.02"}}, "notes": ["SiBr3I* is taken as it lands from the gas, with no full bond from its Si to the slab. A form with one may be much lower, and may be the one in which it lands on another face.", "In RPBE the reactant lies above the free molecule at this structure, so that method's rates here mean little."], "run_times": ["a search for a fragment's poses with the learned potential PET-MAD (89 atoms): 670 s on 16 vCPUs (Intel Xeon).", "a search for a step's saddles with the learned potential PET-MAD, 2 runs (89 atoms): 1,408 to 2,315 s each on 16 vCPUs (AMD EPYC, Intel Xeon).", "rev-vdW-DF2 search for a saddle and its ends in our DFT code, with the learned potential PET-MAD choosing the steps, 3 runs (89 atoms): 684 to 2,987 s each on 16 vCPUs (AMD EPYC).", "rev-vdW-DF2 relaxation of a slab in our DFT code (84 atoms): 26 s on 16 vCPUs (AMD EPYC).", "rev-vdW-DF2 single point on a slab in our DFT code, with a search for lower electronic states, 3 runs (84 to 89 atoms): 15 to 848 s each on 16 vCPUs (AMD EPYC, Intel Xeon).", "r²SCAN+rVV10 single point on a slab in our DFT code, with a search for lower electronic states, 2 runs (84 to 89 atoms): 90 to 156 s each on 16 vCPUs (AMD EPYC).", "optB88-vdW single point on a slab in our DFT code, with a search for lower electronic states, 2 runs (84 to 89 atoms): 30 to 102 s each on 16 vCPUs (AMD EPYC, Intel Xeon).", "RPBE single point on a slab in our DFT code, with a search for lower electronic states, 2 runs (84 to 89 atoms): 39 to 47 s each on 16 vCPUs (AMD EPYC, Intel Xeon).", "searches for saddles and their ends with a learned potential, and not DFT (89 atoms): 22 s on one shared H100.", "rev-vdW-DF2 force constants of an adsorbate by finite differences in our DFT code (89 atoms): 436 s on 16 vCPUs (AMD EPYC)."]}